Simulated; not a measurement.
{"formula": "Cs2CaV2O7", "space_group": "P2_1/c", "property": "orbital make-up of the electronic states", "method": {"name": "r²SCAN, with Löwdin's projections of the states", "program": "our DFT code", "known_error": "In our tests on 61 crystals, our DFT code and VASP agreed within 0.05 eV on a centre and 1 point on a share nine times in ten, but another choice of orbitals often changes a share by 10 to 60% of itself, and typically moves a centre by 0.1 eV, or by 0.3 for an early metal's d and 0.7 for a metal's p."}, "notes": ["Our DFT code projects the states on free atoms' orbitals, made orthogonal by Löwdin's method, and our own script averages over energy, so counts and shares are approximate.", "A shell's centre is the mean energy of the middle 80% of its filled states, over all its element's atoms, and its marks are the means around their 10% and 90% points. Its count includes its share of the bonds, so a formally empty shell has one too.", "What a shell has below the lowest energy that is counted, as in the 2s bands of N, O and F, is left out, so its count can be short.", "Energies are from the valence-band top, and states are counted down to −12 eV, or −17 for Cs 5p. A shell may have gaps between its marks, so its centre is a mean and needn't be a level. Weight in a distant band can pull a mark far out, and the centre too.", "The shares of the highest filled and the lowest empty state are means over any states that are degenerate with them. Those within 0.3 eV can differ, since a flatter band nearby can outweigh that state.", "The rest of the states lies in shells that aren't named, such as most elements' outer s, or in no orbital, as between the atoms. Most metals' empty p shells aren't projected on, so their neighbours' counts and shares take in part of that weight.", "The empty d shell of Ca is projected on for the shares, and not for the counts.", "The empty d shell of Cs isn't projected on, so the other atoms' shares take in part of that weight.", "The d shell of Ca is wide enough to take in part of the neighbours' states, so its weight in the filled states can be too high.", "These states are calculated without spin–orbit coupling, which would split Cs 5p.", "The remaining notes are on the crystal's structure and ground state.", "In a chromate or an alkali metal's vanadate, the gap in r²SCAN can be too wide, as four were by 15 to 23% in our tests."], "values": {"filled_shells": {"Cs 5p": {"electrons_per_atom": 5.9, "centre_eV": -6.21, "lower_mark_eV": -6.5, "upper_mark_eV": -5.3}, "V 3d": {"electrons_per_atom": 3.0, "centre_eV": -2.69, "lower_mark_eV": -3.6, "upper_mark_eV": -1.8}, "O 2p": {"electrons_per_atom": 4.9, "centre_eV": -1.62, "lower_mark_eV": -3.2, "upper_mark_eV": -0.3}}, "shares_within_0.3_eV_of_the_valence_band_top_percent": {"O 2p": 97, "the rest": 2}, "shares_within_0.3_eV_of_the_conduction_band_bottom_percent": {"V 3d": 69, "O 2p": 24, "Ca 3d": 2, "the rest": 4}, "shares_of_the_highest_filled_state_percent": {"O 2p": 99, "the rest": 1}, "shares_of_the_lowest_empty_state_percent": {"V 3d": 70, "O 2p": 21, "Ca 3d": 5, "the rest": 4}}, "structure": {"cell": {"a": 10.603, "b": 6.117, "c": 15.346, "beta": 117.21}, "sites": [["Cs", "4e", 0.0079, 0.2288, 0.1428], ["Cs", "4e", 0.4653, 0.2273, 0.3266], ["Ca", "4e", 0.2651, 0.2428, 0.5165], ["V", "4e", 0.1648, 0.7374, 0.1339], ["V", "4e", 0.3303, 0.7311, 0.3788], ["O", "4e", 0.0129, 0.2151, 0.431], ["O", "4e", 0.1984, 0.6928, 0.7569], ["O", "4e", 0.2269, 0.5541, 0.5928], ["O", "4e", 0.2457, 0.0002, 0.6331], ["O", "4e", 0.2846, 0.0166, 0.9042], ["O", "4e", 0.3201, 0.5735, 0.9521], ["O", "4e", 0.4906, 0.7222, 0.3807]], "relaxed_in": "r²SCAN", "starting_structure": "a calculated one from the Materials Project"}, "ground_state": {"method": "r²SCAN", "program": "our DFT code", "energy_above_hull_meV_per_atom": 0, "magnetic_order": "none"}, "notes_on_the_results": {"notes": ["The highest energy at which Cs 5p holds most of the states is −5.74 eV, and the next band begins 1.85 eV above that."]}, "run_times": {"this_property": ["Our DFT code, r²SCAN single point with density of states, 2 runs (48 atoms, 36 k-points, 216-point k-mesh for the density of states): 3.1 to 3.3 min each on 16 vCPUs (AMD EPYC).", "Of these, the runs added for the analysis of the shells (methods run: r²SCAN) used 53 vCPU-minutes.", "Of these, the runs added for the analysis of the band edges (methods run: r²SCAN) used 50 vCPU-minutes.", "A calculation may also rest on runs that weren't added for it."]}}